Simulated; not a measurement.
{"formula": "C34H30N4O12", "space_group": "P-1", "property": "effective masses", "method": {"name": "r²SCAN+rVV10 without spin–orbit coupling or phonons, as the bare bands' conductivity masses, averaged over each edge's carriers at 300 K", "program": "The DFT code and BoltzTraP2 26.3.1"}, "notes": ["A carrier's mass is the harmonic mean over directions.", "The distance to the next band is the least at one k-point, among the states within 0.1 eV of the edge.", "A density-of-states mass gives the effective density of states at 300 K, and can lie under the conductivity mass where a band isn't parabolic.", "Values are capped at 50 mₑ. A heavier mass is only rough, and the interpolation's noise can make it far too light.", "Coordinates of k are in the reciprocal axes of the conventional cell."], "caution": "The crystal's structure or ground state is in some doubt; see the notes after the results.", "values": {"electron_mass_mₑ": 8.6, "electron_masses_by_direction_mₑ": {"along a": 2.9, "at 8° from [1−1−1]": "over 50", "at 2° from [01−1]": "over 50"}, "electron_density_of_states_mass_mₑ": 7.7, "effective_density_of_conduction_states_at_300_K_per_cm3": 5.3e+20, "conduction_bottom_at": "Γ", "distance_to_the_next_conduction_band_eV": 0.38, "hole_mass_mₑ": 10, "hole_masses_by_direction_mₑ": {"at 10° from [1−10]": 4.4, "at 13° from [110]": 15, "normal to the ab plane": "over 50"}, "hole_density_of_states_mass_mₑ": 8.4, "effective_density_of_valence_states_at_300_K_per_cm3": 6.1e+20, "valence_top_at": "zone-boundary point k = (0.5, 0, 0.5)", "distance_to_the_next_valence_band_eV": 0.09}, "structure": {"cell": {"a": 6.824, "b": 10.149, "c": 11.477, "alpha": 86.27, "beta": 76.83, "gamma": 73.76}, "sites": [["C", "2i", 0.0327, 0.0606, 0.387], ["C", "2i", 0.0602, 0.1213, 0.2644], ["C", "2i", 0.0868, 0.0328, 0.5881], ["C", "2i", 0.121, 0.0937, 0.4762], ["C", "2i", 0.1118, 0.6773, 0.1928], ["C", "2i", 0.1299, 0.5411, 0.1806], ["C", "2i", 0.1667, 0.7592, 0.0923], ["C", "2i", 0.2073, 0.4798, 0.0657], ["C", "2i", 0.2435, 0.7031, 0.9805], ["C", "2i", 0.2506, 0.1938, 0.4584], ["C", "2i", 0.2668, 0.562, 0.9637], ["C", "2i", 0.3032, 0.2905, 0.9433], ["C", "2i", 0.3283, 0.149, 0.9274], ["C", "2i", 0.363, 0.3732, 0.8418], ["C", "2i", 0.4105, 0.0924, 0.8159], ["C", "2i", 0.4464, 0.3109, 0.7276], ["C", "2i", 0.4696, 0.1739, 0.7157], ["H", "2i", 0.0538, 0.7235, 0.2808], ["H", "2i", 0.0999, 0.6133, 0.4882], ["H", "2i", 0.0868, 0.4785, 0.2571], ["H", "2i", 0.1555, 0.0551, 0.6583], ["H", "2i", 0.1449, 0.8676, 0.1057], ["H", "2i", 0.1681, 0.2644, 0.1694], ["H", "2i", 0.277, 0.0896, 0.0045], ["H", "2i", 0.283, 0.7648, 0.9026], ["H", "2i", 0.2551, 0.4695, 0.489], ["H", "2i", 0.3209, 0.6331, 0.5928], ["H", "2i", 0.3709, 0.6192, 0.723], ["H", "2i", 0.4296, 0.9844, 0.8023], ["H", "2i", 0.496, 0.373, 0.6523], ["H", "2i", 0.4783, 0.7758, 0.6168], ["H", "2i", 0.4661, 0.8745, 0.3713], ["O", "2i", 0.0111, 0.0768, 0.1824], ["O", "2i", 0.1441, 0.2244, 0.2556], ["O", "2i", 0.1745, 0.3098, 0.5015], ["O", "2i", 0.2461, 0.5671, 0.4882], ["O", "2i", 0.3589, 0.6811, 0.6534], ["O", "2i", 0.4439, 0.1455, 0.4034], ["N", "2i", 0.2253, 0.3465, 0.0522], ["N", "2i", 0.3426, 0.5069, 0.8541]], "relaxed_in": "r²SCAN+rVV10", "starting_structure": "a measured one from the Crystallography Open Database"}, "ground_state": {"method": "r²SCAN+rVV10", "program": "dft", "energy_above_hull_meV_per_atom": 186, "magnetic_order": "none"}, "notes_on_the_results": {"notes": ["Electrons, whose edge lies at Γ: 2.93 mₑ along a, 200 at 8° from [1−1−1] and 330 at 2° from [01−1], with a harmonic mean of 8.59. Their density-of-states mass, with all bands and valleys, is 7.67 mₑ. At the edge's own wavevector, the next band lies 0.62 eV higher. Among the states within 0.1 eV of the edge, that vertical distance falls to about 0.38 eV.", "Holes, whose edge lies at the zone-boundary point k = (0.5, 0, 0.5): 4.42 mₑ at 10° from [1−10], 15.2 at 13° from [110] and 440 normal to the ab plane, with a harmonic mean of 10.2. Their density-of-states mass, with all bands and valleys, is 8.39 mₑ. At the edge's own wavevector, the next band lies 0.24 eV lower. Among the states within 0.1 eV of the edge, that vertical distance falls to about 0.09 eV.", "The remaining notes are on the crystal's structure and ground state.", "Its volume ends 7% smaller than in the measured structure from which it began. The calculation leaves out thermal and zero-point expansion.", "In our tests on crystals of molecules, so narrow a gap in r²SCAN+rVV10 was typically 25 to 40% narrower than HSE06's, which may itself be too narrow."], "on_the_method": {"known_error": "We have no test on crystals of molecules or on bands as narrow as its electrons' and holes', whose masses depend strongly on the functional, and whose real carriers often hop as small polarons."}}, "run_times": {"this_property": ["r²SCAN+rVV10 single point with band energies, 4 runs (80 atoms, 16 k-points): from 55 s (bands at 298 k-points) to 3.3 min (bands at 320 k-points) on 16 vCPUs, summing to 7.2 min.", "BoltzTraP2, band interpolation and Boltzmann transport (80 atoms, 4 bands, 301 irreducible k-points): 2 s on 4 vCPUs (Intel Xeon).", "Together these used 1.9 vCPU-hours."]}}